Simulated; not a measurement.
{"formula": "La3SbS6", "space_group": "Cmc2_1", "property": "point defect", "of": {"defect": "Zr on La's site", "site": ["La", "8b", 0.186, 0.3979, 0.0814]}, "method": {"name": "DD-RSH-CAM supercell at one k-point, with the atoms held where r²SCAN+rVV10 left them after a search in PBEsol, and corrected for its size", "program": "VASP 6.6.1, with our DFT code for the band gap and the permittivities, and pydefect 0.10.1 for the correction", "known_error": "Seventeen donors' levels were 0.19 eV from measured ones on average, but the six deeper than 0.1 eV were 0.4 off and the worst 1.7."}, "notes": ["Charges from +1 to −1 were calculated, in a supercell of 60 atoms whose images lie 11.3 Å apart. There, at one mean-value k-point, away from Γ, VASP relaxed twelve defect structures with PBEsol, and then, with r²SCAN+rVV10, the best at each charge that the defect held. A relaxation stops, often at its first step in the second functional, once it is predicted to gain under 4 meV more in the first or 8 meV in the second, and that gain is counted. One that runs out of steps may have up to 50 meV left. The size correction (after Kumagai and Oba) uses a static permittivity of 14 to 35 by axis. Of two sites it is on the one that is lowest at a charge of +1, by 0.32 eV in PBEsol. Its other charges were started only there, and on another site its levels may differ.", "Only the nearest neighbours are listed, so longer bonds may be left out.", "The remaining notes are on the crystal's structure and ground state.", "The gap in r²SCAN+rVV10 is typically 20 to 30% too narrow, by our tests."], "caution": "Some of these results are doubtful; see the notes after them.", "structure": {"cell": {"a": 11.065, "b": 13.846, "c": 7.078}, "sites": [["La", "4a", 0, 0.0998, 0], ["La", "8b", 0.186, 0.3979, 0.0814], ["Sb", "4a", 0, 0.326, 0.6091], ["S", "4a", 0, 0.2699, 0.2306], ["S", "4a", 0, 0.4849, 0.8358], ["S", "8b", 0.162, 0.2412, 0.7846], ["S", "8b", 0.1638, 0.024, 0.2892]], "relaxed_in": "r²SCAN+rVV10", "starting_structure": "a calculated one from the Alexandria database"}, "values": {"host_band_gap_eV": 2.18, "stable_charges": null, "transition_levels": [{"charges": "+1/-1", "above_valence_band_eV": null, "below_conduction_band_eV": null}]}, "ground_state": {"method": "r²SCAN+rVV10", "program": "our DFT code", "energy_above_hull_meV_per_atom": 49, "magnetic_order": "none"}, "notes_on_the_results": {"notes": ["VASP then ran DD-RSH-CAM on four of the defect's structures and on the perfect cell, with the atoms held. Those are the states that were stable in r²SCAN or might become so, with any other spin that lay lowest in PBEsol but that neither of the two could hold, and the hybrid hasn't tested any other charge. The valence-band top is the perfect cell's highest level, moved by r²SCAN's step from its k-point to the true top, and the gap of 2.2 eV is DD-RSH-CAM's by our DFT code. These values leave out spin–orbit coupling, which narrows the ground state's gap by 0.02 eV. DD-RSH-CAM's share of exact exchange falls from 100% at short range to 14% at long range, which is the inverse of the crystal's electronic permittivity, and is half way between at 0.4 Å.", "As the Fermi level rises through the gap, the defect's charge seems to go from +1 to −1. (+1/−1) isn't settled: at a charge of 0, the study in r²SCAN, with self-interaction taken out, traps its electron, and the hybrid binds it less than that study does, and by under 0.6 eV if at all, on a structure from that study. Whatever that state's energy, the charges +1 and −1 cross 1.74 eV above the valence-band top and 0.45 eV below the conduction-band bottom, so the donor level is at least that deep. The charge of −1 may not be stable at all, since the state at a charge of 0 may lie lower.", "Counting from the valence-band top, the study from r²SCAN+rVV10's energies, in HSE06's gap of 2.0 eV, has (+1/0) at 1.30 eV; (0/−1) unsettled at 1.67 eV. That puts (+1/0) 0.69 eV below HSE06's conduction-band bottom. That study's energy at a charge of 0 isn't plain r²SCAN's, whose self-interaction tends to spread a carrier. The trapped electron's energy is taken from its orbital, as calculated in the same structure without that carrier. Not all of that study's levels are settled.", "At a charge of +1, it has 6 S at 2.50 to 2.78 Å, where La had 7 S at 2.82 to 3.18 Å (of which 1 S is now 3.84 Å away), and lies 0.3 Å off the site. At a charge of −1, it has 6 S at 2.43 to 2.85 Å, where La had 7 S at 2.82 to 3.18 Å (of which 1 S is now 3.75 Å away), and lies 0.3 Å off the site.", "With self-interaction taken out, the study in r²SCAN traps an electron 0.69 eV from the conduction-band bottom, at a charge of 0. Methods can differ by half an eV or more on such a carrier, even on one structure.", "Where Zr has a partly filled d or f shell, its levels are less sure, since its structures and spins come from semilocal functionals, and a hybrid too can misplace such a shell. Much of the conduction-band bottom lies on La, whose 4f levels r²SCAN+rVV10 misplaces, so the defect's levels are less sure than usual.", "These further numbers aren't settled. A state at a charge of 0 isn't counted, since a carrier is bound less than in r²SCAN with its self-interaction taken out. If it is counted, then by DD-RSH-CAM's own states, at +1, 0 and −1, the metastable (+1/0) lies 0.38 eV below the conduction-band bottom."]}, "run_times": {"this_property": ["Our DFT code, r²SCAN DFPT permittivity and Born charges with their ground state (20 atoms, 32 k-points, further k-points of its own for the field's response): 2.0 min on 4 vCPUs (Intel Xeon Platinum 8488C).", "Our DFT code, RPA@r²SCAN dielectric matrix at one q-point with its ground state (20 atoms, 2 k-points, 2,262 empty bands, 100 eV screening cutoff): 93 s on 16 vCPUs (AMD EPYC).", "Our DFT code, DD-RSH-CAM single point (20 atoms, 16 k-points): 1.9 min on 16 vCPUs (AMD EPYC).", "Our DFT code, DD-RSH-CAM's screened stand-in single point with band energies (20 atoms, 16 k-points, bands at 4 k-points): 4.3 min on 16 vCPUs (Intel Xeon).", "Our DFT code, r²SCAN single point (20 atoms, 16 k-points): 22 s on 4 vCPUs (AMD EPYC).", "Our DFT code, r²SCAN single point (20 atoms, 90 k-points): 33 s on 16 vCPUs (Intel Xeon).", "Our DFT code, r²SCAN single point with band energies, 2 runs (20 atoms, 16 k-points): 20 s (bands at 40 k-points) and 33 s (bands at 48 k-points) on 16 vCPUs (AMD EPYC).", "Our DFT code, HSE06 single point with band energies (20 atoms, 16 k-points, bands at 4 k-points): 3.6 min on 16 vCPUs (AMD EPYC).", "Our DFT code, r²SCAN single point with band energies (20 atoms, 36 k-points, bands at 4 k-points): 49 s on 4 vCPUs (Intel Xeon).", "Our DFT code, r²SCAN DFPT Γ-point phonons, permittivity and Born charges with their ground state (20 atoms, 32 k-points, further k-points of its own for the field's response): 68 s on 16 vCPUs (AMD EPYC).", "pydefect, finite-size charge corrections, 19 runs: 2 to 4 s each on 4 vCPUs (AMD EPYC), summing to 43 s.", "Its runs, timed or not, include those on the perfect crystal, and the semilocal search for the defect's structures."]}}